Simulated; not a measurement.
{"formula": "Sc2C", "space_group": "Fd-3m", "property": "electron–phonon coupling and superconductivity", "method": {"name": "An attempt at harmonic phonons and their coupling to the electrons by linear response in r²SCAN, without spin–orbit coupling, and then at the isotropic Eliashberg equations, with an assumed μ* of 0.13, the conventional value (arXiv:cond-mat/9604124), which we take at the phonons' root mean square energy", "program": "dft"}, "notes": ["The DFT code relaxed the crystal again in r²SCAN, where its volume is the same. Linear response gave its harmonic phonons and their coupling to the electrons, on a mesh that stands for a supercell 13 Å wide. The electrons' smearing of 0.4 eV, with which the phonons were calculated, can hide a weak charge-density wave. For the sums over the Fermi surface, the phonons and their coupling were interpolated onto a much denser mesh."], "caution": "Some of these results are doubtful; see the notes after them.", "values": {"electron_phonon_coupling_lambda": null, "superconducting_temperature_K": null}, "structure": {"origin_choice": 2, "cell": {"a": 9.466}, "sites": [["Sc", "32e", 0.2414, 0.2414, 0.2414], ["C", "16c", 0, 0, 0]], "relaxed_in": "r²SCAN", "starting_structure": "a calculated one from the Alexandria database"}, "ground_state": {"method": "r²SCAN", "program": "dft", "energy_above_hull_meV_per_atom": 0, "magnetic_order": "none"}, "notes_on_the_results": {"notes": ["No value is given. It is a semimetal or a poor metal, with a plasma energy of 1.1 eV in r²SCAN, whose few carriers depend too much on the functional and the mesh.", "The run's numbers follow all the same. They may be far off.", "Coupling: λ = 0.18, with 0.48 states per eV per atom at r²SCAN's Fermi level. The density of states is averaged over much less than 0.1 eV, and a mean over that range differs from it. The phonons that couple have a logarithmic mean of 31.8 meV and a root mean square of 39.1 meV, so λ⟨ω²⟩ = 270 meV². That product goes inversely as the mass of the atoms that move, so it weighs light atoms most, and compares the strength of scattering only between crystals of like masses. The highest phonon is 76.0 meV.", "Phonons under 28.7 meV give half of λ. By wavevector, the 19% of the zone that couples most strongly gives half. The three lowest of the 36 branches give 9%. By the atoms that move, Sc gives 0.13 and C gives 0.05.", "Transition: the isotropic Eliashberg equations give none down to 0.1 K with an assumed repulsion of μ* = 0.13, or even 0.10.", "The coupling makes the electrons 1 + λ = 1.18 times as heavy, and with that their heat capacity over the temperature is γ = 4.00 mJ/(mol K²) per formula unit. The bands alone give a plasma energy of E = 1.1 eV and a Fermi speed of v = 0.13 × 10⁶ m/s, in the mean over directions. With no isotropic transition, no gap, penetration depth or coherence length is given.", "With an eighth of the points on the mesh for the Fermi surface, λ comes out within 1%. The full mesh's density of states is within 3% of the converged one. The phonons' own mesh wasn't refined."], "on_the_method": {"known_error": "In our tests on 39 superconductors it gave 0.3 to 5.5 times the measured transition temperature, and typically 1.3 times, on 20 its λ was typically 1.5 times the value inferred from experiment, and a few metals that hardly superconduct, or don't, got transitions of up to 12 K. Those runs had passed the checks that this one failed."}}, "run_times": {"this_property": ["r²SCAN single point, 2 runs (12 atoms): 8 s (4×4×4 k-mesh) and 12 s (432 k-points) on 4 vCPUs (Intel Xeon).", "r²SCAN relaxation (12 atoms, 6×6×6 k-mesh, 3 steps): 18 s on 4 vCPUs (Intel Xeon).", "r²SCAN DFPT electron–phonon coupling with its ground state, Boltzmann resistivity and Eliashberg equations (12 atoms, 4×4×4 k-mesh, 2×2×2 q-mesh, 12×12×12 fine k- and q-mesh): 27 min on 16 vCPUs (Intel Xeon).", "Together these used 7.3 vCPU-hours."]}}